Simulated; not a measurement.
{"formula": "Mg4Ir2B3", "space_group": "C2/m", "property": "plasma frequency and Fermi velocity", "method": {"name": "r²SCAN", "program": "The DFT code and BoltzTraP2 26.3.1", "known_error": "In our tests on 28 metals, its plasma frequencies missed the measured ones by 13% in the median and were mostly too high, most of all in the magnets Fe and FeSn, at 1.7 and 2.6 times the measured."}, "notes": ["BoltzTraP2 interpolated the bands from 1146 irreducible k-points. The sums over the Fermi surface are at 300 K, without spin–orbit coupling. The plasma frequency is Drude's, unscreened. All electrons are taken to have one mean free path λ, which isn't calculated. Correlations that make electrons heavier are left out."], "values": {"plasma_frequency_eV": 4.09, "rms_fermi_velocity_1e5_m_per_s": 5.86, "resistivity_times_mean_free_path_1e-16_ohm_m2": 18.0, "lowest_plasma_frequency_eV": 3.31, "highest_plasma_frequency_eV": 4.57, "resistivity_times_mean_free_path_along_best_axis_1e-16_ohm_m2": 14.7, "resistivity_times_mean_free_path_along_worst_axis_1e-16_ohm_m2": 25.6}, "structure": {"cell": {"a": 8.582, "b": 4.818, "c": 6.863, "beta": 115.49}, "sites": [["Mg", "4i", 0.3029, 0, 0.1417], ["Mg", "4i", 0.3066, 0, 0.6565], ["Ir", "4i", 0.0144, 0, 0.7186], ["B", "2a", 0, 0, 0], ["B", "4h", 0, 0.3246, 0.5]], "relaxed_in": "r²SCAN", "starting_structure": "a calculated one from the Alexandria database"}, "ground_state": {"method": "r²SCAN", "program": "dft", "energy_above_hull_meV_per_atom": 0, "magnetic_order": "none"}, "notes_on_the_results": {"notes": ["The plasma frequency is 4.57 eV normal to the ab plane, 4.28 along b and 3.31 along a, with a root mean square of 4.09. On their own k-mesh, these sums have 0.26 states per eV and atom at the Fermi level.", "The resistivity times λ is 14.7 × 10⁻¹⁶ Ω m² at 3° from the normal to the ab plane, 16.8 along b and 25.6 at 3° from a, with a harmonic mean of 18.0."]}, "run_times": {"this_property": ["r²SCAN single point with band energies, 5 runs (9 atoms, 384 k-points): from 8 s (bands at 152 k-points) to 18 s (bands at 1,146 k-points) on 16 vCPUs, summing to 66 s.", "BoltzTraP2, band interpolation and Boltzmann transport, 3 runs (9 atoms): from 3 s (3 bands, 152 irreducible k-points) to 8 s (4 bands, 1,146 irreducible k-points) on 4 vCPUs (AMD EPYC), summing to 15 s.", "Together these used 19 vCPU-minutes."]}}